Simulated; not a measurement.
{"formula": "Zn2SnO4", "space_group": "P4_122", "property": "band gap", "method": {"name": "HSE06, without phonons or spin–orbit coupling, but for the values that name the coupling", "program": "dft", "known_error": "In our tests on 31 oxides and halides of Zn, Cd, Ga, In, Ge, Sn or Sb, HSE06's gap was nearly always narrower than the measured one, by 0.55 eV on average."}, "notes": ["The change that spin–orbit coupling makes to the gap is from HSE06 made self-consistent with it."], "structure": {"cell": {"a": 6.133, "c": 8.616}, "sites": [["Zn", "4a", 0, 0.2248, 0], ["Zn", "4c", 0.2539, 0.2539, 0.375], ["Sn", "4b", 0.5, 0.2339, 0], ["O", "8d", 0.0103, 0.2553, 0.756], ["O", "8d", 0.2574, 0.4775, 0.9901]], "relaxed_in": "r²SCAN", "starting_structure": "a calculated one from the Alexandria database"}, "values": {"band_gap_eV": 3.26, "gap_type": "direct", "valence_top_at": "Γ", "conduction_bottom_at": "Γ", "least_direct_gap_eV": 3.26, "band_gap_with_spin_orbit_eV": 3.26, "least_direct_gap_with_spin_orbit_eV": 3.26}, "ground_state": {"method": "r²SCAN", "program": "dft", "energy_above_hull_meV_per_atom": 8, "band_gap_eV": 2.01, "band_gap_with_spin_orbit_eV": 2.01, "magnetic_order": "none"}, "run_times": {"this_property": ["HSE06 single point with band energies, 2 runs (28 atoms): 52 s (18 k-points, bands at 1 k-point) and 1.9 min (32 k-points, bands at 2 k-points) on 16 vCPUs (AMD EPYC).", "HSE06+SOC single point with band energies (28 atoms, 18 k-points, bands at 1 k-point): 7.2 min on 32 vCPUs (AMD EPYC).", "Together these used 4.6 vCPU-hours."]}}